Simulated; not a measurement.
{"formula": "FeInIrO6", "space_group": "P-31c", "property": "magnetic ordering temperature, exchange couplings and magnons", "method": {"name": "r²SCAN linear response, with a classical Monte Carlo", "program": "The DFT code and UppASD 6.0.2"}, "notes": ["These values belong to the calculated collinear order, which may well not be the real one, and another order would have others.", "The spins are turned slightly, with all the electrons free to relax, and the energy is mapped on E = −Σ J e·e over pairs of unit vectors, so a positive J favours parallel spins.", "The response leaves out the U with which the crystal was relaxed.", "The model leaves out anisotropy, which can hold a collinear order against a small gain.", "The Curie–Weiss temperature is much rougher than an ordering temperature, and can have the wrong sign where couplings compete.", "A coupling's neighbours are the number of such pairs that an atom of its first site has, on average.", "The values leave out spin–orbit coupling.", "The remaining notes are on the crystal's structure and ground state.", "The ground state's band edges weren't searched for again with spin–orbit coupling, so its gap with that may be too wide. The ground state's two gaps alone don't show whether spin–orbit coupling has inverted the bands.", "The magnetic orders were compared without spin–orbit coupling, which is strong on Ir, and can change which is lowest.", "r²SCAN+U can choose the wrong magnetic order, or give one to a crystal that really has none."], "caution": "Some of these results are doubtful; see the notes after them.", "values": {"neel_temperature_K": null, "mean_field_temperature_K": null, "curie_weiss_temperature_K": -403, "model_keeps_the_order": false, "magnon_bandwidth_meV": null, "mean_spins_with_what_they_induce_μB": {"Fe": 4.73, "Ir": 2.47}, "chief_couplings": [{"pair": "Fe–Ir", "distance_Å": 3.69, "neighbours": 6, "spins": "67% opposed", "J_meV": -16.6}, {"pair": "Fe–Fe", "distance_Å": 4.29, "neighbours": 2, "spins": "parallel", "J_meV": 1.6}, {"pair": "Fe–Fe", "distance_Å": 5.2, "neighbours": 4, "spins": "opposed", "J_meV": -1.0}, {"pair": "Fe–Fe", "distance_Å": 5.2, "neighbours": 2, "spins": "parallel", "J_meV": 0.4}, {"pair": "Ir–Ir", "distance_Å": 5.2, "neighbours": 2, "spins": "parallel", "J_meV": -19.1}, {"pair": "Ir–Ir", "distance_Å": 5.2, "neighbours": 4, "spins": "opposed", "J_meV": -13.6}, {"pair": "Ir–Ir", "distance_Å": 5.24, "neighbours": 2, "spins": "opposed", "J_meV": -5.0}, {"pair": "Ir–Ir", "distance_Å": 5.24, "neighbours": 4, "spins": "half opposed", "J_meV": -3.4}, {"pair": "Ir–Ir", "distance_Å": 7.38, "neighbours": 2, "spins": "parallel", "J_meV": 1.1}, {"pair": "Ir–Ir", "distance_Å": 7.38, "neighbours": 4, "spins": "parallel", "J_meV": 0.7}]}, "structure": {"cell": {"a": 5.203, "c": 8.589}, "sites": [["Fe", "2b", 0, 0, 0], ["In", "2c", "1/3", "2/3", 0.25], ["Ir", "2d", "2/3", "1/3", 0.25], ["O", "12i", 0.0318, 0.3521, 0.6244]], "relaxed_in": "r²SCAN+U (U = 2.5 eV on Fe)", "starting_structure": "a calculated one from the Alexandria database"}, "ground_state": {"method": "r²SCAN+U", "program": "dft", "energy_above_hull_meV_per_atom": 145, "magnetic_order": "antiferromagnetic", "kind_of_order_is_decided_in_this_method": false}, "notes_on_the_results": {"notes": ["In this calculation it is an insulator, with a gap of 0.33 eV. That is judged on a k-mesh, between whose points so narrow a gap may close. The moment on O (0.24 μB) counts as induced, and not as a spin. Induced moments are by Hirshfeld's partitioning.", "All of one atom's couplings add up to: Fe +45.1, Ir +67.9 meV. In such a sum each counts as positive where it favours this order. The model fades them out between 7 and 14 Å, and each sum is of the faded ones, though the chief couplings are given whole. Pairs that the crystal's symmetry relates have different couplings in this order, which no Heisenberg model on a rigid lattice would give. One cause may be that the order strains the cell, so that the pairs' lengths differ from those listed by up to 0.02 Å. The couplings are therefore averaged, and then add up to: Fe +37.0, Ir +77.7 meV. In the model, parallel spins lie 105 meV per spin above this order, with the structure held.", "Cooled in UppASD, the model ends in a spiral or canted state, 1.2 meV per spin below this order. That gain is 4.0% of the cooled state's energy. In that state the Fe–Ir pairs at 3.69 Å that are parallel in this order have a mean cosine of +0.22, and the Ir–Ir pairs at 5.20 Å that are opposed in this order have a mean cosine of −0.63. That is for the averaged couplings. With those that were calculated, a small turn lowers this order's energy.", "In a classical Monte Carlo (UppASD) the cooled state orders at 89 K, against 245 K in mean field. Since that state isn't the collinear order that was calculated, neither of its temperatures is given as a value. Couplings from small turns may not hold so far from the calculated order, so they suggest only that turning some spins would lower it.", "The response is on a k-mesh of 72 points, with a smearing of 0.05 eV.", "With the same couplings, quantum spins that all had one S would have mean-field and Curie–Weiss temperatures (S + 1)/S times as large as these classical ones. But the model's moments differ in size, and if the real spins do too, no such factor holds.", "For Cr, Mn, Fe and Ni, r²SCAN's couplings are usually too strong (judging by Alaei et al., arXiv:2504.15764). Classical spins order too low, which partly hides that in the temperature.", "The remaining notes are on the crystal's structure and ground state.", "The magnetic order is undecided, since the states that were compared may fill their orbitals differently.", "In its magnetic order, a distortion strains the crystal by up to 0.3% and shifts atoms by up to 0.02 Å, which is averaged out in the structure that is given.", "The crystal has moments on Ir, which has no U, and in our tests on such compounds so narrow a gap in r²SCAN+U was typically a seventh of HSE06's."]}, "run_times": {"this_property": ["r²SCAN single point (36 atoms, 54 k-points, spin-polarised, light settings): 40 s on 16 vCPUs (AMD EPYC).", "r²SCAN single point with exchange couplings (36 atoms, 72 k-points, spin-polarised): 13 min on 16 vCPUs (Intel Xeon).", "UppASD, classical Heisenberg Monte Carlo temperature scan with the model's ground state (8 spins and 976 couplings per cell, supercells of some thousands of spins): 3.4 min on 2 vCPUs (AMD EPYC).", "Together these used 3.8 vCPU-hours."]}}